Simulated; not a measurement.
{"material": "amorphous SiO₂/largely crystalline HfO₂ with an oxide layer of 50% Mg and 50% Sc", "family": "dipole layers between amorphous silica and largely crystalline hafnia", "design": {"dopant": "Sc", "codopant": "Mg", "share": 50}, "added_cations_1e14_per_cm2": {"Mg": 3.63, "Sc": 3.63}, "method": "Learned potentials made this structure. NEP89 quenched the two films, and PET-MAD relaxed them, and then, with every mass set to 25 u, melted the middle of the stack at 5000 K, held it at 3200 K for 4.5 ps, cooled it to 1400 K in 9 ps and then to 100 K, and relaxed it. r²SCAN at 500 eV (PAW, Γ point, dipole correction) then relaxed it for up to 12 steps, towards 0.12 eV/Å. Atoms tagged 0 stayed where the potentials put them, and those tagged 2 moved as one body. The undoped stacks' and crystalline oxides' values were calculated beforehand in the DFT code, with the same PAW files. A threshold shift is the vacuum step of a blank, which is the same stack with a layer of HfO₂, less this stack's.", "check_against_measurements": "This method missed its check: for six elements, differences between mean shifts were 0.32 V off, where 0.25 was allowed and predicting no change gives 0.44. That supports a large change's direction, and not its size. The other quantities are unchecked. Measured with Sc alone, in other stacks: −0.05 V for a whole film of its oxide, with fixed charge taken out (Adachi et al., ECS Transactions 11(4), 157, 2007).", "limits": "There is no silicon channel, gate metal or fixed charge, and the layer was put at the interface by hand. The potentials have no explicit long-range electrostatics. PET-MAD's energies favour large dipoles more than r²SCAN's do, so it probably exaggerates differences between layers. The slab's free faces can set its gap. The melt's height is fixed by an assumed volume for each oxide, which the added thickness mostly repeats.", "note": "This is one small glass. Its step scatters from glass to glass by 0.6 to 1.2 V, depending on the layer, so only the mean of many is a prediction. A state's shares are as the DFT code divides it among the atoms, and another division would give other shares.", "zero_of_the_shifts": "The blank only adds HfO₂ to HfO₂, which should shift nothing, yet its vacuum step lies 0.26 ± 0.05 V from that of the stack with no layer, for an unknown cause. So the zero of these shifts is unsure by about that much, and those from the blank were mostly more negative than the measured ones.", "threshold_shift_of_all_cells_V": {"mean": -0.277, "standard_error": 0.072, "cells": 128, "mean_from_the_stack_with_no_layer": -0.012}, "r2SCAN": {"vacuum_step_hafnia_less_silica_eV": -1.901, "slab_gap_eV": 3.744, "highest_filled_state_shares": {"Si": 0.03, "O": 0.95, "Hf": 0.01, "Sc": 0.01, "Mg": 0.01}, "lowest_empty_state_shares": {"Si": 0.01, "O": 0.35, "Hf": 0.25, "Sc": 0.32, "Mg": 0.07}, "threshold_shift_V": -0.012, "largest_force_left_eV_per_angstrom": 0.105, "dopants": {"Mg": {"effective_coordination_number": 3.45, "oxygen_bond_angstrom": 1.964, "share_of_its_oxygens_on_Si": 0.64, "share_of_its_oxygens_on_Hf": 0.43}, "Sc": {"effective_coordination_number": 5.11, "oxygen_bond_angstrom": 2.075, "share_of_its_oxygens_on_Si": 0.79, "share_of_its_oxygens_on_Hf": 0.32}}, "Si_O_Si_bridges": 39, "oxygens_on_one_Si": 18, "O_O_bonds": 0}, "structure_from_the_learned_potentials": {"cell_angstrom": [10.5, 10.5, 28.0], "elements": "Si Si O O O O Si Si O Si Si Si O O Si O O O O O Si Si Si O Si Si O O Si Si O Si O O O O O Si Si O O O O O O O O O O O Si O Si O O O Si O O O Si O O O O O O O O Si Si O O O O O O O O Hf Hf O Hf Hf O O Hf O O Hf Hf O O O Hf O O O O O O O Hf O O Hf Hf Hf Hf O O Hf Hf O O O Hf Hf O O O O O O Hf O O Hf Hf O O O O Hf O O Hf O O O Hf O Hf O O O O Sc O O Sc Sc Mg O O O O Mg Sc O Mg Mg", "tags": "010100010111011111010101011000001110111100011011101101011010000110011010122222112222222112211212121211111112222112212221112122121212211111221111111111111111111111", "positions_angstrom": [[0.085, 1.847, 6.077], [1.1, 8.297, 9.2], [5.733, 1.923, 8.739], [10.064, 3.592, 9.718], [9.48, 2.924, 5.446], [9.494, 8.159, 6.017], [8.336, 3.964, 6.072], [2.866, 7.132, 13.693], [6.788, 7.422, 5.787], [10.161, 0.791, 15.427], [6.882, 1.856, 9.871], [2.581, 0.584, 15.613], [6.843, 3.628, 5.498], [3.068, 8.579, 12.98], [3.509, 2.673, 11.249], [3.491, 1.104, 11.415], [5.506, 6.345, 11.566], [6.984, 8.45, 14.557], [8.656, 5.58, 5.968], [4.853, 7.948, 9.442], [0.212, 9.227, 6.368], [9.713, 4.714, 10.815], [4.4, 2.756, 8.344], [9.484, 2.271, 15.531], [8.275, 7.118, 6.449], [8.628, 7.185, 9.58], [1.651, 9.134, 10.389], [4.267, 8.167, 5.005], [3.259, 9.254, 5.756], [3.869, 7.798, 8.124], [1.657, 8.867, 5.644], [5.261, 3.991, 5.759], [3.02, 2.128, 15.614], [7.412, 7.919, 10.392], [0.984, 4.461, 13.899], [4.216, 2.88, 5.134], [2.064, 3.339, 11.721], [6.52, 10.242, 12.093], [5.822, 7.64, 10.73], [3.653, 3.192, 9.683], [1.594, 2.156, 5.528], [10.28, 0.24, 5.881], [2.362, 7.375, 8.552], [5.541, 8.937, 11.807], [6.924, 4.573, 13.431], [8.092, 7.309, 8.069], [8.344, 1.629, 9.214], [5.808, 0.249, 13.464], [7.012, 3.116, 10.911], [3.715, 9.208, 7.326], [7.586, 3.458, 12.39], [1.581, 6.981, 14.632], [5.203, 6.975, 5.684], [9.07, 4.107, 12.167], [8.313, 3.641, 7.653], [8.027, 9.83, 12.544], [8.381, 8.982, 13.878], [0.012, 2.103, 7.678], [10.196, 7.555, 9.689], [4.516, 6.73, 7.124], [3.172, 1.799, 5.805], [5.078, 5.465, 5.059], [3.427, 1.845, 7.416], [0.506, 5.463, 11.506], [8.616, 5.671, 10.151], [3.462, 0.288, 5.248], [4.916, 3.97, 7.371], [3.71, 9.939, 15.32], [6.545, 0.569, 10.76], [9.313, 2.744, 8.546], [1.634, 4.692, 12.419], [0.502, 9.185, 7.986], [8.966, 10.224, 14.956], [4.27, 4.254, 21.182], [1.793, 2.499, 22.94], [4.602, 6.004, 22.993], [9.852, 2.496, 22.994], [1.794, 6.001, 22.94], [5.807, 5.046, 16.898], [9.507, 5.908, 17.579], [3.159, 9.501, 21.466], [7.042, 9.502, 22.938], [5.747, 7.75, 22.568], [0.496, 4.246, 22.569], [4.27, 0.752, 21.183], [1.742, 7.751, 20.981], [0.495, 7.747, 22.568], [5.072, 0.798, 17.248], [7.988, 0.686, 17.55], [0.498, 0.747, 22.569], [8.41, 9.5, 21.466], [0.272, 4.174, 17.228], [2.89, 7.732, 17.425], [9.522, 0.748, 21.182], [4.784, 3.092, 16.421], [6.992, 7.747, 20.981], [2.387, 0.186, 17.188], [1.793, 9.499, 22.94], [10.4, 0.565, 17.051], [7.044, 6.002, 22.941], [6.543, 2.579, 15.712], [2.947, 9.551, 19.329], [6.777, 4.413, 18.823], [5.57, 6.11, 19.185], [5.535, 2.889, 18.507], [1.468, 7.72, 18.858], [1.653, 4.165, 18.815], [3.159, 6.003, 21.467], [5.745, 0.75, 22.569], [4.601, 9.5, 22.993], [7.04, 2.499, 22.938], [4.141, 9.505, 17.592], [9.306, 9.373, 17.767], [9.853, 5.998, 22.991], [1.742, 4.25, 20.983], [8.01, 7.74, 17.287], [8.409, 2.497, 21.468], [8.41, 5.998, 21.466], [4.599, 2.503, 22.995], [8.207, 9.279, 19.381], [2.775, 2.43, 19.305], [0.354, 9.52, 19.087], [9.52, 4.246, 21.183], [7.995, 2.563, 19.329], [3.16, 2.502, 21.466], [6.992, 0.749, 20.982], [0.284, 2.373, 19.039], [5.744, 4.251, 22.57], [9.313, 2.44, 17.725], [6.99, 4.252, 20.984], [8.199, 6.016, 19.225], [1.742, 0.752, 20.982], [9.521, 7.749, 21.179], [6.724, 7.829, 18.906], [8.878, 5.748, 15.478], [2.911, 5.959, 19.327], [6.44, 1.01, 18.781], [0.013, 7.732, 17.316], [4.271, 7.752, 21.18], [9.852, 9.498, 22.993], [1.546, 0.754, 18.946], [0.441, 5.931, 19.041], [4.168, 6.133, 17.69], [5.648, 9.573, 19.032], [1.129, 0.519, 14.793], [4.367, 6.981, 14.395], [3.048, 4.416, 17.254], [10.316, 6.245, 14.148], [9.48, 7.899, 13.605], [8.212, 4.13, 17.336], [4.868, 8.944, 13.966], [7.979, 3.797, 15.091], [2.912, 9.844, 11.477], [2.84, 5.816, 12.634], [7.872, 2.275, 13.427], [4.196, 4.243, 14.881], [4.604, 3.435, 12.142], [7.088, 1.056, 14.678], [4.934, 5.064, 13.084], [5.4, 7.822, 17.14], [6.814, 6.968, 15.869], [2.25, 4.004, 15.363]]}, "structure_after_r2SCAN": {"cell_angstrom": [10.5, 10.5, 28.0], "elements": "Si Si O O O O Si Si O Si Si Si O O Si O O O O O Si Si Si O Si Si O O Si Si O Si O O O O O Si Si O O O O O O O O O O O Si O Si O O O Si O O O Si O O O O O O O O Si Si O O O O O O O O Hf Hf O Hf Hf O O Hf O O Hf Hf O O O Hf O O O O O O O Hf O O Hf Hf Hf Hf O O Hf Hf O O O Hf Hf O O O O O O Hf O O Hf Hf O O O O Hf O O Hf O O O Hf O Hf O O O O Sc O O Sc Sc Mg O O O O Mg Sc O Mg Mg", "tags": "010100010111011111010101011000001110111100011011101101011010000110011010122222112222222112211212121211111112222112212221112122121212211111221111111111111111111111", "positions_angstrom": [[0.085, 1.847, 6.077], [1.086, 8.283, 9.19], [5.733, 1.923, 8.739], [10.037, 3.556, 9.754], [9.48, 2.924, 5.446], [9.494, 8.159, 6.017], [8.336, 3.964, 6.072], [2.809, 7.014, 13.627], [6.788, 7.422, 5.787], [9.978, 0.498, 15.45], [6.895, 1.853, 9.855], [2.403, 0.349, 15.548], [6.843, 3.628, 5.498], [3.063, 8.42, 12.854], [3.52, 2.574, 11.204], [3.556, 1.004, 11.333], [5.477, 6.342, 11.605], [6.772, 8.254, 14.498], [8.656, 5.58, 5.968], [4.834, 7.93, 9.451], [0.212, 9.227, 6.368], [9.671, 4.696, 10.818], [4.4, 2.756, 8.344], [9.189, 1.919, 15.488], [8.275, 7.118, 6.449], [8.62, 7.172, 9.576], [1.593, 9.126, 10.392], [4.267, 8.167, 5.005], [3.259, 9.254, 5.756], [3.869, 7.798, 8.124], [1.657, 8.867, 5.644], [5.261, 3.991, 5.759], [2.908, 1.865, 15.451], [7.398, 7.889, 10.405], [0.947, 4.292, 13.82], [4.216, 2.88, 5.134], [2.066, 3.2, 11.698], [6.463, 10.229, 12.102], [5.808, 7.611, 10.73], [3.631, 3.178, 9.672], [1.594, 2.156, 5.528], [10.28, 0.24, 5.881], [2.362, 7.375, 8.552], [5.484, 8.941, 11.755], [6.841, 4.489, 13.448], [8.092, 7.309, 8.069], [8.346, 1.609, 9.188], [5.725, 0.18, 13.482], [7.03, 3.154, 10.846], [3.715, 9.208, 7.326], [7.537, 3.444, 12.356], [1.466, 6.888, 14.473], [5.203, 6.975, 5.684], [9.006, 4.167, 12.204], [8.313, 3.641, 7.653], [7.932, 9.75, 12.63], [8.205, 8.733, 13.866], [0.012, 2.103, 7.678], [10.194, 7.511, 9.671], [4.516, 6.73, 7.124], [3.172, 1.799, 5.805], [5.078, 5.465, 5.059], [3.427, 1.845, 7.416], [0.509, 5.384, 11.482], [8.595, 5.654, 10.133], [3.462, 0.288, 5.248], [4.916, 3.97, 7.371], [3.477, 9.666, 15.262], [6.591, 0.595, 10.802], [9.313, 2.744, 8.546], [1.622, 4.562, 12.362], [0.502, 9.185, 7.986], [8.837, 9.845, 15.043], [3.901, 3.951, 21.119], [1.424, 2.195, 22.877], [4.233, 5.7, 22.931], [9.483, 2.193, 22.932], [1.424, 5.698, 22.878], [5.487, 4.774, 16.893], [9.19, 5.629, 17.507], [2.79, 9.197, 21.404], [6.673, 9.199, 22.876], [5.378, 7.446, 22.506], [0.127, 3.943, 22.507], [3.901, 0.448, 21.12], [1.373, 7.448, 20.918], [0.126, 7.444, 22.505], [4.844, 0.479, 17.157], [7.71, 0.39, 17.469], [0.129, 0.444, 22.507], [8.041, 9.196, 21.404], [-0.098, 3.807, 17.266], [2.558, 7.45, 17.38], [9.153, 0.445, 21.119], [4.633, 2.823, 16.315], [6.623, 7.444, 20.918], [2.168, 0.013, 17.127], [1.424, 9.196, 22.877], [10.17, 0.306, 17.072], [6.675, 5.699, 22.878], [6.384, 2.373, 15.632], [2.592, 9.262, 19.262], [6.445, 4.14, 18.759], [5.216, 5.812, 19.155], [5.24, 2.586, 18.406], [1.12, 7.449, 18.787], [1.327, 3.853, 18.755], [2.79, 5.7, 21.404], [5.376, 0.446, 22.506], [4.232, 9.197, 22.931], [6.671, 2.196, 22.876], [3.833, 9.23, 17.554], [8.97, 9.075, 17.676], [9.484, 5.694, 22.929], [1.373, 3.947, 20.921], [7.657, 7.395, 17.174], [8.04, 2.194, 21.405], [8.041, 5.695, 21.404], [4.23, 2.2, 22.932], [7.865, 8.968, 19.291], [2.442, 2.135, 19.247], [0.002, 9.221, 19.021], [9.151, 3.942, 21.12], [7.663, 2.274, 19.266], [2.79, 2.199, 21.404], [6.623, 0.446, 20.92], [-0.062, 2.056, 19.064], [5.376, 3.948, 22.508], [9.017, 2.181, 17.712], [6.621, 3.948, 20.921], [7.85, 5.74, 19.173], [1.373, 0.449, 20.919], [9.152, 7.446, 21.117], [6.393, 7.511, 18.837], [8.945, 5.378, 15.414], [2.566, 5.64, 19.273], [6.154, 0.696, 18.692], [-0.308, 7.457, 17.238], [3.902, 7.449, 21.117], [9.483, 9.194, 22.931], [1.207, 0.456, 18.874], [0.117, 5.65, 18.956], [3.806, 5.828, 17.657], [5.314, 9.28, 18.991], [0.928, 0.296, 14.779], [4.297, 6.867, 14.39], [2.704, 4.135, 17.152], [10.226, 6.028, 14.027], [9.226, 7.605, 13.507], [7.893, 3.882, 17.269], [4.772, 8.871, 13.882], [7.87, 3.617, 15.058], [2.996, 9.733, 11.361], [2.829, 5.676, 12.597], [7.805, 2.201, 13.327], [4.073, 4.072, 14.81], [4.625, 3.334, 12.085], [7.124, 0.919, 14.627], [4.87, 4.959, 13.051], [5.046, 7.54, 17.133], [6.261, 6.817, 15.767], [2.184, 3.728, 15.201]]}, "run_times": ["melt and quench of 2 cells with the learned potential PET-MAD, 64 runs (162 atoms): 2,001 to 4,975 s each on 4 vCPUs (AMD EPYC, Intel Xeon).", "r²SCAN relaxation, 128 runs (162 atoms): 108 to 693 s each on 16 vCPUs (AMD EPYC, Intel Xeon).", "HSE06 single point, 4 runs (162 atoms): 415 to 692 s each on 16 vCPUs (AMD EPYC)."]}